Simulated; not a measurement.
{"property": "XPS core-level shifts at a defect", "host": "crystalline InGaZnO₄, with Ga and Zn ordered in rows", "formula": "InGaZnO4", "space_group": "P2/m", "defect": "Hf on a site of In", "symbol": "Hf_In(+1)", "charge": 1, "series": ["Core-level shifts of Hf in crystalline InGaZnO₄, with Ga and Zn ordered in rows", "Core-level shifts of the host's atoms around a guest on a site of In in crystalline InGaZnO₄, with Ga and Zn ordered in rows"], "method": "Every value is calculated by DFT, and not measured, in the plane-wave PAW program VASP 6.6.1. The cell has 168 sites, on a lattice from r²SCAN in our DFT code, with one mean-value k-point, a cutoff of 410 eV, a finer grid for the density than usual and the PAW files Ga_d_GW, Hf_sv_GW, In_d, O and Zn. The start is the lowest state of this charge in an earlier search of many sites, shapes and spins, in r²SCAN and HSE06. Its relaxation is in the meta-GGA r²SCAN, as a closed shell. That state's bonds, charges and core levels are used to choose at most three atoms, within 5.5 Å of the defect. On that structure, r²SCAN, the screened hybrid HSE06 and the GGA PBEsol give each one's binding energy as the difference of two total energies (ΔSCF), without and with a whole core hole. Its electron leaves the cell, the valence electrons relax, and the atoms and the other core electrons are held. The hole has no spin, and there is no spin–orbit coupling. Such an energy holds a constant of the PAW file, so only its shift is given, from a reference in the same supercell. Our own code aligns each cell with the perfect one by its far atoms' core levels, and takes out the potential of a charged defect's images, as Kumagai and Oba's point charges (Phys. Rev. B 89, 195205) in the crystal's calculated static permittivity. Bader charges are from critic2, with the smooth valence density summed in the whole density's basins, so they can differ from all-electron ones. The warm-ups start from neutral atoms' density, which in a charged cell draws a harmless warning from VASP's mixer (BRMIX).", "definitions": "A positive shift is to a higher binding energy. It's that between two peaks of one sample, with one Fermi level, in the limit of few defects. A defect that moves the Fermi level also moves all the peaks together, which isn't counted. A charged defect's own potential is counted, with no screening by free carriers or by a nearby defect of the other sign. The initial-state part is from the Kohn–Sham core level in the ground state, and the screening part is the rest, which is negative where the electrons screen the hole better than at the reference. The final state is the one that an SCF with a closed shell reached, and there are no satellites, widths or intensities. Few atoms lie beside a dilute defect, so a shift doesn't show that its peak could be seen. A small v is a vacancy.", "lab_check": "This method missed its lab check, whose mark was a mean miss of 25%. On 36 shifts of a host's atom with one or two known bonds changed, r²SCAN's mean miss was 0.63 eV, or 56% of the measured shifts' mean size (59% in HSE06 and 52% in PBEsol). Of the 34 that were measured at 0.3 eV or more, it gave 33 the right sign and 1 almost no shift, but it gave the smaller shift of Si–H in silicon the wrong sign. All are lines of O, C, Si, Ge or As, so no metal's line was checked, and none was measured at a lone defect in a bulk crystal. They are of the same bond at a surface, at an interface or in a film, where its strain, screening and charge differ. Our shift was too large in 13 of the 14 where our defect was charged (mostly O–H), and too small in 15 of the 22 where it was neutral. On 6 shifts between two forms of a guest, mostly in heavily doped or implanted samples, r²SCAN's mean miss was 2.55 eV (89%), with every sign right. Most of that miss is from two shifts in SiO₂ between forms of opposite charge, which it made about 2.5 times too large.", "known_error": "In our tests in r²SCAN, a cell about twice as large moved 35 shifts at 16 charged defects by a mean 0.02 eV (1.5% of their mean size) and at most 0.08, and 12 shifts at 6 neutral ones by a mean 0.04 eV (6%) and at most 0.15, at a deep defect in silicon. A cutoff of 600 eV with harder PAW files for the light elements moved 20 shifts by a mean 0.01 eV (0.7%). Like atoms' core levels in the perfect cells differ by up to 0.04 eV, and mostly by under 0.01, so a shift of under 0.1 eV means little. Searching 61 defects again, with three times the random moves, found a lower state at 7 of their 183 stable charges (4%).", "notes": ["In our tests on a few gas molecules, this PAW file for Hf, with its frozen core, made Hf 4f shifts from the HfO₂ molecule's line about 0.3 eV (19%) larger than all-electron ΔSCF's in PySCF."], "lines": [{"line": "Hf 4f", "atom": "Hf1", "which": "the defect's own Hf", "neighbours_in_r²SCAN": "7 O at 2.07 to 2.33 Å", "Bader_charge_in_r²SCAN_e": 2.66, "against": "the line of Hf_Ga(+1) in the same crystal", "shift_eV": {"r²SCAN": 0.38, "HSE06": 0.35, "PBEsol": 0.35}, "agreement_between_methods": "The three methods agree on the sign. They span 0.03 eV, or 8% of their mean size.", "parts_in_r²SCAN_eV": {"initial_state": 0.46, "screening": -0.08}, "alignment_and_images_included_in_r²SCAN_eV": -0.09, "reference_sites_in_r²SCAN": [{"neighbours": "5 O at 1.95 to 2.18 Å", "Bader_charge_e": 2.54}]}, {"line": "O 1s", "atom": "O8", "which": "the O whose bonds the defect changes most, or one of several such, which is on or near a site of its own, 2.3 Å from the nearest part of the defect", "neighbours_in_r²SCAN": "1 Ga at 1.88 Å, 2 Zn at 2.00 Å and 1 Hf at 2.33 Å", "Bader_charge_in_r²SCAN_e": -1.32, "against": "the line of O on the same kind of site in the perfect crystal", "shift_eV": {"r²SCAN": 0.37, "HSE06": 0.39, "PBEsol": 0.36}, "shift_from_the_mean_line_of_all_its_sites_eV": {"r²SCAN": 0.45, "HSE06": 0.45, "PBEsol": 0.46}, "agreement_between_methods": "The three methods agree on the sign. They span 0.03 eV, or 8% of their mean size.", "parts_in_r²SCAN_eV": {"initial_state": 0.4, "screening": -0.03}, "alignment_and_images_included_in_r²SCAN_eV": 0.25, "reference_sites_in_r²SCAN": [{"is_this_atom's": true, "share": 0.25, "neighbours": "2 Ga at 1.88 to 2.15 Å and 2 Zn at 1.97 to 1.98 Å", "Bader_charge_e": -1.3, "shift_from_the_mean_eV": 0.07}, {"share": 0.25, "neighbours": "2 Ga at 1.89 to 1.90 Å and 2 Zn at 1.99 to 2.34 Å", "Bader_charge_e": -1.3, "shift_from_the_mean_eV": 0.27}, {"share": 0.25, "neighbours": "1 Zn at 1.98 Å and 3 In at 2.15 to 2.17 Å", "Bader_charge_e": -1.28, "shift_from_the_mean_eV": -0.24}, {"share": 0.25, "neighbours": "1 Ga at 1.94 Å and 3 In at 2.21 to 2.23 Å", "Bader_charge_e": -1.3, "shift_from_the_mean_eV": -0.1}]}, {"line": "O 1s", "atom": "O17", "which": "of the O at and around the defect, the one with the largest initial-state shift, which is on or near a site of its own, 5.0 Å from the nearest part of the defect", "neighbours_in_r²SCAN": "2 Ga at 1.86 to 2.06 Å and 2 Zn at 2.04 Å", "Bader_charge_in_r²SCAN_e": -1.3, "against": "the line of O on the same kind of site in the perfect crystal", "shift_eV": {"r²SCAN": 0.71, "HSE06": 0.73, "PBEsol": 0.67}, "shift_from_the_mean_line_of_all_its_sites_eV": {"r²SCAN": 0.78, "HSE06": 0.79, "PBEsol": 0.77}, "agreement_between_methods": "The three methods agree on the sign. They span 0.06 eV, or 9% of their mean size.", "parts_in_r²SCAN_eV": {"initial_state": 0.73, "screening": -0.02}, "alignment_and_images_included_in_r²SCAN_eV": 0.23, "reference_sites_in_r²SCAN": [{"is_this_atom's": true, "share": 0.25, "neighbours": "2 Ga at 1.88 to 2.15 Å and 2 Zn at 1.97 to 1.98 Å", "Bader_charge_e": -1.3, "shift_from_the_mean_eV": 0.07}, {"share": 0.25, "neighbours": "2 Ga at 1.89 to 1.90 Å and 2 Zn at 1.99 to 2.34 Å", "Bader_charge_e": -1.3, "shift_from_the_mean_eV": 0.27}, {"share": 0.25, "neighbours": "1 Zn at 1.98 Å and 3 In at 2.15 to 2.17 Å", "Bader_charge_e": -1.28, "shift_from_the_mean_eV": -0.24}, {"share": 0.25, "neighbours": "1 Ga at 1.94 Å and 3 In at 2.21 to 2.23 Å", "Bader_charge_e": -1.3, "shift_from_the_mean_eV": -0.1}]}], "structure_in_r²SCAN": {"shape": "One Hf lies 0.40 Å from a 6-fold site of In, with 7 O at 2.07 to 2.33 Å. The site of In that holds Hf is of kind 1 of 2, which has 6 O at 2.17 to 2.23 Å in the perfect crystal.", "largest_force_eV_per_Å": 0.03, "triplet_above_the_closed_shell_at_this_structure_and_k_point_eV": 2.63, "nearest_and_most_shifted_atoms": {"columns": "atom, x, y and z (Å from the defect's middle), Bader charge (e), and initial-state shift (eV; Ga 2p, Hf 4f, In 3d, O 1s and Zn 2p) from its own site in the perfect crystal, or for one of the defect's own atoms from its reference", "rows": ["Hf1 0.000 0.000 0.000 +2.66 +0.46", "O2 1.745 -0.941 -0.609 -1.30 +0.23", "O3 0.060 1.983 -0.610 -1.30 +0.23", "O4 -1.727 -0.998 -0.693 -1.32 +0.25", "O5 -0.002 -1.757 1.293 -1.31 +0.23", "O6 -1.523 0.878 1.293 -1.31 +0.24", "O7 1.560 0.904 1.423 -1.32 +0.20", "O8 -0.049 -0.027 -2.334 -1.32 +0.40", "Zn9 1.703 -0.944 -2.639 +1.34 +0.34", "Zn10 0.033 1.948 -2.643 +1.34 +0.33", "Ga11 -1.653 -0.953 -2.674 +1.93 +0.33", "In12 -1.630 2.888 0.414 +1.94 +0.30", "In13 1.683 -2.858 0.422 +1.94 +0.31", "In14 -3.324 0.001 0.439 +1.95 +0.27", "In15 -1.664 -2.881 0.442 +1.95 +0.28", "In16 3.357 0.029 0.444 +1.95 +0.26", "O17 -1.508 -0.872 -4.731 -1.30 +0.73", "O18 1.545 -0.933 -4.842 -1.30 +0.67", "O19 -0.038 1.805 -4.845 -1.30 +0.68", "Ga20 0.008 0.004 -5.346 +1.89 +0.56"]}, "references": {"Hf_Ga(+1)": "One Hf lies on a 5-fold site of Ga, with 5 O at 1.95 to 2.18 Å."}, "primitive_cell_Å": ["6.6346 0.0248 0.0275", "-1.6479 2.8543 0.0000", "1.6985 0.9806 8.6074"], "supercell_matrix": [[-2, -3, 1], [0, 3, -1], [-1, -3, -1]], "nearest_image_Å": 13.2}, "run_times": ["r²SCAN relaxation in VASP, with core levels and a triplet's single point, 2 runs (168 atoms): 1,812 to 1,854 s each on 16 vCPUs (AMD EPYC).", "r²SCAN relaxation of the perfect cell in VASP, with core levels (168 atoms): 1,183 s on 16 vCPUs (AMD EPYC).", "r²SCAN single point in VASP, and its Bader charges in critic2, 3 runs (168 atoms): 544 to 760 s each on 16 vCPUs (AMD EPYC).", "r²SCAN single points without a core hole and with each, in VASP, from a semilocal warm-up, 3 runs (168 atoms): 1,651 to 2,516 s each on 16 vCPUs (AMD EPYC).", "HSE06 single point without a core hole, in VASP, from a semilocal warm-up, 3 runs (168 atoms): 2,836 to 3,777 s each on 16 vCPUs (AMD EPYC).", "HSE06 single point with a core hole, in VASP, from a semilocal warm-up, 8 runs (168 atoms): 2,747 to 3,963 s each on 16 vCPUs (AMD EPYC, Intel Xeon).", "PBEsol single points without a core hole and with each, in VASP, from a semilocal warm-up, 3 runs (168 atoms): 913 to 3,202 s each on 16 vCPUs (AMD EPYC, Intel Xeon).", "PBEsol single point without a core hole, in VASP, from a semilocal warm-up (168 atoms): 293 s on 16 vCPUs (AMD EPYC)."]}